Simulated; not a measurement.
{"series": "On α-PdCl₂(110), one Pd atom takes one Br after another", "what_changes": "their number", "about": "These values are gathered from the members' own records, and the series may have further members that aren't given here. A pair of members is compared in the methods that have both. The methods disagree on it if two put it in opposite orders, each by more than any stated margin, and it's otherwise too close to tell if one is within that margin. Signs are counted likewise. A percentage is null where the mean size is within the margin. Agreement between methods doesn't show that they're right.", "quantities": [{"quantity": "the energy to take up the last ligand from its acid, in eV", "methods_and_checks": ["A model of a step in thermal atomic layer etching. Materials and reagents are varied systematically, so this pair needn't be a known or workable etch. Each value is the energy of its equation's right side less the left, so a large positive one is a very unfavourable step. What isn't in square brackets is a gas. Each gas is the one written molecule, though some would condense or form dimers, as those of Al and Ga do strongly. Plane-wave PAW DFT, with no zero-point terms. Learned potentials proposed the structures, r²SCAN+rVV10 converged them, and any other method is a single point on those. RPBE has no dispersion term, so can put a state that dispersion binds, as it does a large adsorbed molecule, far too high. This sort missed our check against the temperatures at which chlorosilanes and TiCl₄ begin to etch fluoride powders, which tests only an order. Over 17 cases, the energy of an atom's whole removal from one flat face in r²SCAN+rVV10 put 28 of 38 like pairs (74%) in the measured order, where the mark was 75% and chance gives 50%. Those cases rest on seven slabs, and no other ligand or sort of surface was tested. With two or more ligands on the atom, one search alone can miss a far lower form. "], "members": [{"member": "1", "note": "[surface] + HBr → [Pd with 1 Br] + HCl.", "r²SCAN+rVV10": -0.28, "HSE06-D3(BJ)": -0.35, "rev-vdW-DF2": -0.26, "RPBE": -0.24}, {"member": "2", "note": "[Pd with 1 Br] + HBr → [Pd with 2 Br] + HCl.", "r²SCAN+rVV10": -0.29, "HSE06-D3(BJ)": -0.35, "rev-vdW-DF2": -0.28, "RPBE": -0.25}], "agreement": {"margin": 0.03, "all methods but RPBE": {"on_each_member's_sign": {"agree": 2, "disagree": 0}, "on_each_pair's_order": {"agree": 0, "disagree": 0, "too_close_to_tell": 1}}, "all methods": {"on_each_member's_sign": {"agree": 2, "disagree": 0}, "on_each_pair's_order": {"agree": 0, "disagree": 0, "too_close_to_tell": 1}}, "HSE06-D3(BJ) against r²SCAN+rVV10": {"on_each_member's_sign": {"agree": 2, "disagree": 0}, "on_each_pair's_order": {"agree": 0, "disagree": 0, "too_close_to_tell": 1}, "mean_difference": -0.065, "mean_absolute_difference_as_percent_of_the_mean_size": 22.8, "mean_absolute_difference_in_changes_between_members_as_percent_of_their_mean_size": null}, "rev-vdW-DF2 against r²SCAN+rVV10": {"on_each_member's_sign": {"agree": 2, "disagree": 0}, "on_each_pair's_order": {"agree": 0, "disagree": 0, "too_close_to_tell": 1}, "mean_difference": 0.015, "mean_absolute_difference_as_percent_of_the_mean_size": 5.3, "mean_absolute_difference_in_changes_between_members_as_percent_of_their_mean_size": null}, "RPBE against r²SCAN+rVV10": {"on_each_member's_sign": {"agree": 2, "disagree": 0}, "on_each_pair's_order": {"agree": 0, "disagree": 0, "too_close_to_tell": 1}, "mean_difference": 0.04, "mean_absolute_difference_as_percent_of_the_mean_size": 14.0, "mean_absolute_difference_in_changes_between_members_as_percent_of_their_mean_size": null}}}, {"quantity": "the energy for the atom to leave with its ligands, in eV", "methods_and_checks": ["A model of a step in thermal atomic layer etching. Materials and reagents are varied systematically, so this pair needn't be a known or workable etch. Each value is the energy of its equation's right side less the left, so a large positive one is a very unfavourable step. What isn't in square brackets is a gas. Each gas is the one written molecule, though some would condense or form dimers, as those of Al and Ga do strongly. Plane-wave PAW DFT, with no zero-point terms. Learned potentials proposed the structures, r²SCAN+rVV10 converged them, and any other method is a single point on those. RPBE has no dispersion term, so can put a state that dispersion binds, as it does a large adsorbed molecule, far too high. This sort missed our check against the temperatures at which chlorosilanes and TiCl₄ begin to etch fluoride powders, which tests only an order. Over 17 cases, the energy of an atom's whole removal from one flat face in r²SCAN+rVV10 put 28 of 38 like pairs (74%) in the measured order, where the mark was 75% and chance gives 50%. Those cases rest on seven slabs, and no other ligand or sort of surface was tested. With two or more ligands on the atom, one search alone can miss a far lower form. "], "members": [{"member": "1", "note": "[Pd with 1 Br] → [vacancy] + PdClBr. In r²SCAN+rVV10 another spin of PdClBr lies within 0.3 eV, which the other methods didn't calculate and may prefer. The Pd ion's spin changes, on which methods differ much. In r²SCAN+rVV10 the vacancy can heal by 1.3 eV.", "r²SCAN+rVV10": 5.24, "HSE06-D3(BJ)": 5.66, "rev-vdW-DF2": 4.59, "RPBE": 2.31}, {"member": "2", "note": "[Pd with 2 Br] → [vacancy] + PdBr₂. In r²SCAN+rVV10 another spin of PdBr₂ lies within 0.3 eV, which the other methods didn't calculate and may prefer. The Pd ion's spin changes, on which methods differ much. In r²SCAN+rVV10 the vacancy can heal by 1.3 eV.", "r²SCAN+rVV10": 5.24, "HSE06-D3(BJ)": 5.74, "rev-vdW-DF2": 4.58, "RPBE": 2.25}], "agreement": {"margin": 0.03, "all methods but RPBE": {"on_each_member's_sign": {"agree": 2, "disagree": 0}, "on_each_pair's_order": {"agree": 0, "disagree": 0, "too_close_to_tell": 1}}, "all methods": {"on_each_member's_sign": {"agree": 2, "disagree": 0}, "on_each_pair's_order": {"agree": 0, "disagree": 1}}, "HSE06-D3(BJ) against r²SCAN+rVV10": {"on_each_member's_sign": {"agree": 2, "disagree": 0}, "on_each_pair's_order": {"agree": 0, "disagree": 0, "too_close_to_tell": 1}, "mean_difference": 0.46, "mean_absolute_difference_as_percent_of_the_mean_size": 8.8, "mean_absolute_difference_in_changes_between_members_as_percent_of_their_mean_size": null}, "rev-vdW-DF2 against r²SCAN+rVV10": {"on_each_member's_sign": {"agree": 2, "disagree": 0}, "on_each_pair's_order": {"agree": 0, "disagree": 0, "too_close_to_tell": 1}, "mean_difference": -0.655, "mean_absolute_difference_as_percent_of_the_mean_size": 12.5, "mean_absolute_difference_in_changes_between_members_as_percent_of_their_mean_size": null}, "RPBE against r²SCAN+rVV10": {"on_each_member's_sign": {"agree": 2, "disagree": 0}, "on_each_pair's_order": {"agree": 0, "disagree": 0, "too_close_to_tell": 1}, "mean_difference": -2.96, "mean_absolute_difference_as_percent_of_the_mean_size": 56.5, "mean_absolute_difference_in_changes_between_members_as_percent_of_their_mean_size": null}}}, {"quantity": "the energy of the whole removal from this site, in eV", "methods_and_checks": ["A model of a step in thermal atomic layer etching. Materials and reagents are varied systematically, so this pair needn't be a known or workable etch. Each value is the energy of its equation's right side less the left, so a large positive one is a very unfavourable step. What isn't in square brackets is a gas. Each gas is the one written molecule, though some would condense or form dimers, as those of Al and Ga do strongly. Plane-wave PAW DFT, with no zero-point terms. Learned potentials proposed the structures, r²SCAN+rVV10 converged them, and any other method is a single point on those. RPBE has no dispersion term, so can put a state that dispersion binds, as it does a large adsorbed molecule, far too high. This sort missed our check against the temperatures at which chlorosilanes and TiCl₄ begin to etch fluoride powders, which tests only an order. Over 17 cases, the energy of an atom's whole removal from one flat face in r²SCAN+rVV10 put 28 of 38 like pairs (74%) in the measured order, where the mark was 75% and chance gives 50%. Those cases rest on seven slabs, and no other ligand or sort of surface was tested. With two or more ligands on the atom, one search alone can miss a far lower form. "], "members": [{"member": "1", "note": "[surface] + HBr → [vacancy] + PdClBr + HCl. In r²SCAN+rVV10 another spin of PdClBr lies within 0.3 eV, which the other methods didn't calculate and may prefer. The Pd ion's spin changes, on which methods differ much. In r²SCAN+rVV10 the vacancy can heal by 1.3 eV.", "r²SCAN+rVV10": 4.96, "HSE06-D3(BJ)": 5.31, "rev-vdW-DF2": 4.33, "RPBE": 2.07}, {"member": "2", "note": "[surface] + 2 HBr → [vacancy] + PdBr₂ + 2 HCl. In r²SCAN+rVV10 another spin of PdBr₂ lies within 0.3 eV, which the other methods didn't calculate and may prefer. The Pd ion's spin changes, on which methods differ much. In r²SCAN+rVV10 the vacancy can heal by 1.3 eV.", "r²SCAN+rVV10": 4.67, "HSE06-D3(BJ)": 5.04, "rev-vdW-DF2": 4.03, "RPBE": 1.76}], "agreement": {"margin": 0.03, "all methods but RPBE": {"on_each_member's_sign": {"agree": 2, "disagree": 0}, "on_each_pair's_order": {"agree": 1, "disagree": 0}}, "all methods": {"on_each_member's_sign": {"agree": 2, "disagree": 0}, "on_each_pair's_order": {"agree": 1, "disagree": 0}}, "HSE06-D3(BJ) against r²SCAN+rVV10": {"on_each_member's_sign": {"agree": 2, "disagree": 0}, "on_each_pair's_order": {"agree": 1, "disagree": 0}, "mean_difference": 0.36, "mean_absolute_difference_as_percent_of_the_mean_size": 7.5, "mean_absolute_difference_in_changes_between_members_as_percent_of_their_mean_size": 6.9}, "rev-vdW-DF2 against r²SCAN+rVV10": {"on_each_member's_sign": {"agree": 2, "disagree": 0}, "on_each_pair's_order": {"agree": 1, "disagree": 0}, "mean_difference": -0.635, "mean_absolute_difference_as_percent_of_the_mean_size": 13.2, "mean_absolute_difference_in_changes_between_members_as_percent_of_their_mean_size": 3.4}, "RPBE against r²SCAN+rVV10": {"on_each_member's_sign": {"agree": 2, "disagree": 0}, "on_each_pair's_order": {"agree": 1, "disagree": 0}, "mean_difference": -2.9, "mean_absolute_difference_as_percent_of_the_mean_size": 60.2, "mean_absolute_difference_in_changes_between_members_as_percent_of_their_mean_size": 6.9}}}, {"quantity": "the energy of the whole removal from the bulk crystal, in eV", "methods_and_checks": ["A model of a step in thermal atomic layer etching. Materials and reagents are varied systematically, so this pair needn't be a known or workable etch. Each value is the energy of its equation's right side less the left, so a large positive one is a very unfavourable step. What isn't in square brackets is a gas. Each gas is the one written molecule, though some would condense or form dimers, as those of Al and Ga do strongly. Plane-wave PAW DFT, with no zero-point terms. Learned potentials proposed the structures, r²SCAN+rVV10 converged them, and any other method is a single point on those. RPBE has no dispersion term, so can put a state that dispersion binds, as it does a large adsorbed molecule, far too high. This sort missed our check against the temperatures at which chlorosilanes and TiCl₄ begin to etch fluoride powders, which tests only an order. Over 17 cases, the energy of an atom's whole removal from one flat face in r²SCAN+rVV10 put 28 of 38 like pairs (74%) in the measured order, where the mark was 75% and chance gives 50%. Those cases rest on seven slabs, and no other ligand or sort of surface was tested. With two or more ligands on the atom, one search alone can miss a far lower form. "], "members": [{"member": "1", "note": "[Pd's share of the crystal] + HBr → PdClBr + HCl. In r²SCAN+rVV10 another spin of PdClBr lies within 0.3 eV, which the other methods didn't calculate and may prefer. The Pd ion's spin changes, on which methods differ much.", "r²SCAN+rVV10": 2.66, "HSE06-D3(BJ)": 2.77, "rev-vdW-DF2": 2.39, "RPBE": 1.17}, {"member": "2", "note": "[Pd's share of the crystal] + 2 HBr → PdBr₂ + 2 HCl. In r²SCAN+rVV10 another spin of PdBr₂ lies within 0.3 eV, which the other methods didn't calculate and may prefer. The Pd ion's spin changes, on which methods differ much.", "r²SCAN+rVV10": 2.37, "HSE06-D3(BJ)": 2.49, "rev-vdW-DF2": 2.1, "RPBE": 0.86}], "agreement": {"margin": 0.03, "all methods but RPBE": {"on_each_member's_sign": {"agree": 2, "disagree": 0}, "on_each_pair's_order": {"agree": 1, "disagree": 0}}, "all methods": {"on_each_member's_sign": {"agree": 2, "disagree": 0}, "on_each_pair's_order": {"agree": 1, "disagree": 0}}, "HSE06-D3(BJ) against r²SCAN+rVV10": {"on_each_member's_sign": {"agree": 2, "disagree": 0}, "on_each_pair's_order": {"agree": 1, "disagree": 0}, "mean_difference": 0.115, "mean_absolute_difference_as_percent_of_the_mean_size": 4.6, "mean_absolute_difference_in_changes_between_members_as_percent_of_their_mean_size": 3.4}, "rev-vdW-DF2 against r²SCAN+rVV10": {"on_each_member's_sign": {"agree": 2, "disagree": 0}, "on_each_pair's_order": {"agree": 1, "disagree": 0}, "mean_difference": -0.27, "mean_absolute_difference_as_percent_of_the_mean_size": 10.7, "mean_absolute_difference_in_changes_between_members_as_percent_of_their_mean_size": 0.0}, "RPBE against r²SCAN+rVV10": {"on_each_member's_sign": {"agree": 2, "disagree": 0}, "on_each_pair's_order": {"agree": 1, "disagree": 0}, "mean_difference": -1.5, "mean_absolute_difference_as_percent_of_the_mean_size": 59.6, "mean_absolute_difference_in_changes_between_members_as_percent_of_their_mean_size": 6.9}}}]}